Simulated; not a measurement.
{"formula": "La11Cu4Al9", "space_group": "Cmmm", "property": "electric field gradients and quadrupole couplings", "method": {"name": "r²SCAN", "program": "dft", "known_error": "In our tests on 74 crystals, 83 quadrupole couplings of various elements lay typically 10% from the measured ones, and within 25% four times in five, though small ones can be far off."}, "notes": ["The gradients are for atoms at rest. Vzz is the tensor's principal value of largest size. A coupling is the size of eQVzz/h, for the isotope's tabulated quadrupole moment Q (Stone, IAEA, INDC(NDS)-0833, 2021). A site's number counts its element's sites in the structure's order."], "caution": "Some of these results are doubtful; see the notes after them.", "values": {"sites": {"La1": {"Vzz_1e21_V_per_m2": 15.8, "asymmetry": 0.15, "isotope": "139La", "quadrupole_coupling_size_MHz": 78.8, "highest_NQR_line_MHz": 16.8}, "La2": {"Vzz_1e21_V_per_m2": 1.07, "asymmetry": 0.68, "isotope": "139La", "quadrupole_coupling_size_MHz": 5.31, "highest_NQR_line_MHz": 1.08}, "La3": {"Vzz_1e21_V_per_m2": 11.6, "asymmetry": 0.28, "isotope": "139La", "quadrupole_coupling_size_MHz": 57.7, "highest_NQR_line_MHz": 12.3}, "La4": {"Vzz_1e21_V_per_m2": -1.71, "asymmetry": 0.71, "isotope": "139La", "quadrupole_coupling_size_MHz": 8.53, "highest_NQR_line_MHz": 1.73}, "La5": {"Vzz_1e21_V_per_m2": 11.0, "asymmetry": 0.99, "isotope": "139La", "quadrupole_coupling_size_MHz": 54.8, "highest_NQR_line_MHz": 10.5}, "Cu": {"Vzz_1e21_V_per_m2": 7.13, "asymmetry": 0.37, "Vzz_axis": "along c", "isotope": "63Cu", "quadrupole_coupling_size_MHz": 37.9, "highest_NQR_line_MHz": 19.4}, "Al1": {"Vzz_1e21_V_per_m2": 0.76, "asymmetry": 0.12, "isotope": "27Al", "quadrupole_coupling_size_MHz": 2.71, "highest_NQR_line_MHz": 0.811}, "Al2": {"Vzz_1e21_V_per_m2": 1.89, "asymmetry": 0.48, "isotope": "27Al", "quadrupole_coupling_size_MHz": 6.69, "highest_NQR_line_MHz": 1.93}, "Al3": {"Vzz_1e21_V_per_m2": 1.27, "asymmetry": 0.67, "isotope": "27Al", "quadrupole_coupling_size_MHz": 4.49, "highest_NQR_line_MHz": 1.25}}}, "structure": {"cell": {"a": 14.54, "b": 21.867, "c": 3.829}, "sites": [["La", "2a", 0, 0, 0], ["La", "4g", 0.3093, 0, 0], ["La", "4i", 0, 0.1629, 0], ["La", "4i", 0, 0.3735, 0], ["La", "8p", 0.2335, 0.1779, 0], ["Cu", "8q", 0.1576, 0.3968, 0.5], ["Al", "2c", 0.5, 0, 0.5], ["Al", "8q", 0.0979, 0.2709, 0.5], ["Al", "8q", 0.1543, 0.0683, 0.5]], "relaxed_in": "r²SCAN", "starting_structure": "a calculated one from the Alexandria database"}, "ground_state": {"method": "r²SCAN", "program": "dft", "energy_above_hull_meV_per_atom": 48, "magnetic_order": "none"}, "notes_on_the_results": {"notes": ["By Löwdin's projections, Cu's d orbitals hold 9.66 electrons, and dxy + dx²−y² − (dxz + dyz)/2 − dz² is +0.01, with z along the axis of Vzz. These counts move charge from anions to cations, so they compare only between sites with like neighbours, and to about 0.03 electron. A positive imbalance makes Vzz more positive, but uneven p orbitals, which aren't counted, often outweigh it.", "At La1, La2, La3, La4, La5, Al1, Al2 and Al3, a coarser mesh of k-points may change the gradient by up to a quarter, or by 0.04 × 10²¹ V/m² where it is small.", "Where the asymmetry is near 1, Vzz's sign and axis say little."]}, "run_times": {"this_property": ["r²SCAN single point with electric field gradients, 2 runs (24 atoms): 20 s (168 k-points) and 36 s (300 k-points) on 16 vCPUs (Intel Xeon).", "r²SCAN single point (24 atoms, 168 k-points): 19 s on 16 vCPUs (AMD EPYC).", "Together these used 20 vCPU-minutes."]}}